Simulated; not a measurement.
{"formula": "FeIr", "space_group": "Pnma", "property": "magnetic ground state among collinear orders", "method": {"name": "r²SCAN", "program": "dft", "known_error": "On metals of V to Ni other than oxides and halides in our tests, it told rightly whether a magnet has a net moment or is an antiferromagnet in 82 of 96, made strong magnets' net moments 14% too large on average, and gave moments to 13 of 22 that have no magnetic order. Its competing phases and elements may have used any of our builds. Put on one zero, their energies agreed within 0.13 meV per atom in nine of ten, but about one magnetic run in fifty ended in another state."}, "notes": ["The moments are spins alone, and a site's is that within a sphere whose radius is about 0.4 of its atom's shortest bond.", "The values with spin–orbit coupling rest on a further run, with no atom moved and the spins started along c. All the others leave it out.", "r²SCAN puts the magnetic metals Cr, Fe and Co too low in energy beside many of their compounds, so one that has been made can seem unstable, most of all where that element is among its competing phases.", "Plain r²SCAN's moments in the antiferromagnetic metals that we tested were about right where the measured ones are large, but 1 to 2 μB too high where those are about 2 μB or less. Plain r²SCAN also gives moments, small or large, to many metals that have no magnetic order."], "caution": "Some of these results are doubtful; see the notes after them.", "values": {"magnetic_order": "antiferromagnetic", "kind_of_order_is_decided_in_this_method": true, "net_moment_μB_per_formula_unit": 0.0, "site_moments_μB": {"Fe": [3.0, -3.0], "Ir": [0.11, -0.11, 0.08, -0.08]}, "with_spin_orbit": {"sizes_of_spin_moments_μB": {"Fe": 2.99}}, "without_it_on_the_same_k_points": {"sizes_of_spin_moments_μB": {"Fe": 3.0}}, "list_of_orders": [{"order": "the ground state's order (spins opposed in half of the Fe–Fe pairs at 2.62 Å, all at 2.74 Å, all at 4.63 Å and half at 4.67 Å)", "energy_meV_per_magnetic_atom": -107}, {"order": "spins opposed in none of the Fe–Fe pairs at 2.62 Å, half at 2.74 Å, none at 4.63 Å and 2/3 at 4.67 Å", "energy_meV_per_magnetic_atom": -67}, {"order": "spins opposed in none of the Fe–Fe pairs at 2.62 Å, half at 2.74 Å, none at 4.63 Å and 1/3 at 4.67 Å", "energy_meV_per_magnetic_atom": -52}, {"order": "spins opposed in none of the Fe–Fe pairs at 2.62 Å, all at 2.74 Å, none at 4.63 Å and 2/3 at 4.67 Å", "energy_meV_per_magnetic_atom": -42}, {"order": "spins opposed in all of the Fe–Fe pairs at 2.62 Å, all at 2.74 Å, none at 4.63 Å and 1/3 at 4.67 Å", "energy_meV_per_magnetic_atom": -24}, {"order": "parallel spins", "energy_meV_per_magnetic_atom": 0}]}, "structure": {"cell": {"a": 4.697, "b": 4.29, "c": 5.232}, "sites": [["Fe", "4c", 0.0885, 0.25, 0.1288], ["Ir", "4c", 0.0959, 0.25, 0.6303]], "relaxed_in": "r²SCAN", "starting_structure": "a calculated one from the Alexandria database"}, "ground_state": {"method": "r²SCAN", "program": "dft", "energy_above_hull_meV_per_atom": 118}, "notes_on_the_results": {"notes": ["By their coarse meshes of k-points, the list's energies can be several meV off.", "The crystal lies 118 meV per atom above another structure of this formula, one built by analogy with a form of FeRh, in space group Pm-3m.", "Spins are opposed in 3/4 of the Fe–Fe pairs at 2.67 Å and in half at 3.71 Å.", "This is the lowest state found from 14 collinear starts. The list's distances and energies, per Fe, are from rougher runs with fewer k-points, on the structure relaxed from parallel spins. With the two compared states relaxed and with the full k-points, this state lies 129 meV per Fe below parallel spins. The list leaves out further states, from −26 up.", "In its magnetic order, a distortion strains the crystal by up to 0.7% and shifts atoms by up to 0.02 Å, which is averaged out in the structure that is given."]}}